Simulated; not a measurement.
{"formula": "MgIr8", "space_group": "I4/mmm", "property": "relaxed structure and formation energy", "method": {"name": "r²SCAN", "program": "our DFT code", "known_error": "On alloys and other crystals with few anions or none in our tests, it missed measured formation enthalpies by 0.05 eV per atom and volumes by 1.5% on average. Its competing phases and elements may have used any of our builds. Put on one zero, their energies agreed within 0.13 meV per atom in nine of ten, but about one magnetic run in fifty ended in another state."}, "notes": ["A learned potential took the relaxation's first steps, and DFT finished it. No distortion of lower symmetry was looked for, except any that an order of spins or orbitals brings, so the crystal may be unstable against one.", "The values with spin–orbit coupling rest on a further run, with no atom moved. All the others leave it out. In our tests on six compounds, our DFT code and VASP differed by 0.01 eV per atom on average in the coupling's effect on the formation energy.", "The hull is built from a list of measured and predicted phases of these elements, in the same method. Most of those were relaxed by a learned potential and then loosely by DFT, which in a few left the potential's cell as it was.", "In our tests the cohesive energies of 22 transition metals missed by 0.4 eV per atom on average, and a compound carries its elements' errors in proportion.", "The states at the Fermi level are averaged over about 0.1 eV.", "A label such as Ir1 counts that element's sites, in the structure's order.", "The formation energy is relative to hcp Mg and fcc Ir.", "Our list of phases has no other structure of this formula, so none was compared."], "values": {"formation_energy_eV_per_atom": -0.04, "energy_above_hull_meV_per_atom": 98, "cohesive_energy_eV_per_atom": 6.56, "band_gap_eV": 0.0, "states_at_fermi_level_per_eV_per_atom": 0.81, "unenhanced_sommerfeld_coefficient_mJ_per_K2_per_mol_of_atoms": 1.9, "density_g_per_cm3": 20.05, "volume_Å3_per_atom": 14.37, "magnetic_order": "none", "formation_energy_with_spin_orbit_eV_per_atom": -0.053, "band_gap_with_spin_orbit_eV": 0.0, "states_at_fermi_level_with_spin_orbit_per_eV_per_atom": 0.74, "dimensions_of_bonding": 3, "is_polar": false, "nearest_neighbours_Å": {"Ir–Ir": 2.64, "Mg–Ir": 2.72}, "neighbours": {"Mg": "12 Ir (4 at 2.72 and 8 at 2.78 Å) [cuboctahedron]", "Ir1": "10 Ir at 2.64 to 2.82 Å and 2 Mg at 2.78 Å [cuboctahedron]", "Ir2": "11 Ir at 2.68 to 2.75 Å and 1 Mg at 2.72 Å [cuboctahedron]"}, "shortest_distances_of_other_pairs_Å": {"Mg–Mg": 3.86}, "lowest_mixture_of_other_formulas": [{"formula": "MgIr7", "space_group": "Fm-3m", "share_of_atoms": 0.889, "formation_energy_eV_per_atom": -0.155, "structure_is_from": "Alexandria"}, {"formula": "Ir", "share_of_atoms": 0.111}], "energy_above_that_mixture_meV_per_atom": 98}, "structure": {"cell": {"a": 8.186, "c": 3.861}, "sites": [["Mg", "2a", 0, 0, 0], ["Ir", "8h", 0.3277, 0.3277, 0], ["Ir", "8i", 0.3319, 0, 0]], "relaxed_in": "r²SCAN", "before_relaxation": {"source": "a calculated one from the Open Quantum Materials Database", "space_group": "I4/mmm", "cell": {"a": 8.226, "c": 3.88}, "sites": [["Mg", "2a", 0, 0, 0], ["Ir", "8h", 0.3283, 0.3283, 0], ["Ir", "8i", 0.3322, 0, 0]]}}, "notes_on_the_results": {"notes": ["No lower state came from starting with parallel or opposed spins."]}, "run_times": {"relaxation_and_ground_state": ["The learned potential PET-MAD, first guess at the structure, which DFT may not use (9 atoms): 11 s on 4 vCPUs (Intel Xeon).", "Our DFT code, r²SCAN single point, 9 runs: from 12 s (9 atoms, 320 k-points, light settings) to 32 s (18 atoms, 160 k-points, spin-polarised, light settings) on 4 vCPUs (Intel Xeon), summing to 3.2 min.", "Our DFT code, r²SCAN single point, 3 runs (spin-polarised, light settings): from 8 s (18 atoms, 160 k-points) to 19 s (9 atoms, 320 k-points) on 16 vCPUs (Intel Xeon), summing to 42 s.", "Our DFT code, r²SCAN relaxation (9 atoms, 320 k-points, 6 steps): 24 s on 4 vCPUs (Intel Xeon).", "Our DFT code, r²SCAN relaxation (9 atoms, 648 k-points, 4 steps): 10 s on 16 vCPUs (Intel Xeon).", "Our DFT code, r²SCAN single point with band energies (9 atoms, 320 k-points, bands at 159 k-points): 35 s on 4 vCPUs (Intel Xeon).", "Our DFT code, r²SCAN single point with density of states (9 atoms, 192 k-points, 1,536-point k-mesh for the density of states): 26 s on 4 vCPUs (Intel Xeon).", "Our DFT code, r²SCAN+SOC single point with density of states (9 atoms, 192 k-points, 1,536-point k-mesh for the density of states): 31 s on 16 vCPUs (Intel Xeon).", "Together these used 42 vCPU-minutes."]}}